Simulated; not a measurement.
{"formula": "NiAu2InO6", "space_group": "C2/c", "property": "band gap", "method": {"name": "HSE06, without phonons or spin–orbit coupling, but for the values that name the coupling", "program": "dft", "known_error": "In our tests on 44 magnetic insulators of 3d metals, HSE06 missed the measured gap, mostly an edge of absorption, by 0.7 eV on average, and was usually too wide."}, "notes": ["Whether the gap is direct is judged in the zone of the magnetic cell, which is twice as large as the crystal's primitive cell and folds its bands.", "That is with the moments along c, and is only an estimate, since a magnet's band edges may be other states in the two methods.", "The remaining notes are on the crystal's structure and ground state.", "r²SCAN+U can choose the wrong magnetic order, or give one to a crystal that really has none."], "caution": "The crystal's structure or ground state is in some doubt; see the notes after the results.", "values": {"band_gap_eV": 2.24, "gap_type": "direct", "least_direct_gap_eV": 2.24, "band_gap_with_spin_orbit_eV": 2.17, "sizes_of_the_largest_moments_within_atomic_spheres_μB": {"Ni": 0.93}}, "structure": {"cell": {"a": 11.729, "b": 7.213, "c": 5.767, "beta": 103.47}, "sites": [["Ni", "4e", 0, 0.1113, 0.25], ["Au", "8f", 0.247, 0.363, 0.2502], ["In", "4e", 0, 0.6642, 0.25], ["O", "8f", 0.077, 0.3064, 0.1314], ["O", "8f", 0.084, 0.0788, 0.6315], ["O", "8f", 0.1781, 0.3863, 0.7213]], "relaxed_in": "r²SCAN+U (U = 2.4 eV on Ni)", "starting_structure": "a calculated one from the Alexandria database"}, "ground_state": {"method": "r²SCAN+U", "program": "dft", "energy_above_hull_meV_per_atom": 59, "band_gap_eV": 0.81, "band_gap_with_spin_orbit_eV": 0.74, "magnetic_order": "antiferromagnetic"}, "notes_on_the_results": {"notes": ["The gap with spin–orbit coupling is HSE06's, less the 0.07 eV that the coupling takes from the gap in r²SCAN+U on this structure.", "The remaining notes are on the crystal's structure and ground state.", "The crystal's relaxation moved far from the starting structure."]}, "run_times": {"this_property": ["HSE06 single point with band energies (40 atoms, 16 k-points, bands at 6 k-points, spin-polarised): 2.0 min on 32 vCPUs (AMD EPYC)."]}}